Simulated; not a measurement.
{"formula": "Rb2Sr2(CO3)3", "space_group": "I2_13", "property": "piezoelectric response", "method": {"name": "r²SCAN, from the Berry phases and stresses of strained cells, the Born charges and the vibrations at Γ, at 0 K", "program": "dft", "known_error": "In our tests of r²SCAN on three crystals like wurtzite, d₃₃ was 2 to 20% from the measured one, and a soft crystal's coefficients, or those whose electrons' and atoms' parts largely cancel, can be much further off."}, "notes": ["The coefficients are the independent ones of one domain, in Voigt's notation, with x along a and y in the plane of a and b. e is for a held strain, and d for a free crystal. Both change sign in the inverted crystal.", "The remaining notes are on the crystal's structure and ground state.", "The gap in r²SCAN is typically 20 to 30% too narrow, by our tests."], "caution": "Some of these results are doubtful; see the notes after them.", "structure": {"cell": {"a": 9.836}, "sites": [["Rb", "8a", 0.3106, 0.3106, 0.3106], ["Sr", "8a", 0.0404, 0.0404, 0.0404], ["C", "12b", 0.3413, 0, 0.25], ["O", "12b", 0.4732, 0, 0.25], ["O", "24c", 0.0193, 0.362, 0.2772]], "relaxed_in": "r²SCAN", "starting_structure": "a calculated one from the Materials Project"}, "values": {"largest_longitudinal_e_C_per_m2": 0.04, "largest_longitudinal_d_pC_per_N": null, "largest_shear_d_pC_per_N": null, "size_of_hydrostatic_d_pC_per_N": 0.0, "largest_longitudinal_g_mV_m_per_N": null, "largest_thickness_coupling_k2_percent": 0.0, "largest_shear_thickness_coupling_k2_percent": 0.1, "largest_clamped_film_e31f_C_per_m2": 0.06, "largest_harvesting_figure_GPa": 0.05, "e_C_per_m2": {"e14": -0.04}, "d_pC_per_N": null, "elastic_constants_GPa": {"C11": 89.6, "C12": 25.0, "C44": 14.9}}, "ground_state": {"method": "r²SCAN", "program": "dft", "energy_above_hull_meV_per_atom": 1, "magnetic_order": "none"}, "notes_on_the_results": {"notes": ["Strain coefficient, for a free crystal, as calculated but too unsure to count: d₁₄ = −2.6 pC/N.", "The longitudinal e is largest in size along [111], at −0.04 C/m². Of that, +0.06 comes from the electrons with the atoms held, and −0.10 from the atoms' shifts, to which the vibration at 122 cm⁻¹ (77% O and 13% Sr, by kinetic energy) gives −0.09.", "A plate's most nearly longitudinal thickness vibration has a coupling k² of under 0.1%, however the plate is cut. A shear thickness vibration's k² is up to 0.1%, with the normal along (x, y, z) = (0.71, 0.00, 0.71). Its motion is along (x, y, z) = (0.00, 1.00, 0.00), with an e of 0.04 C/m² in size and a stiffness at zero field of 14.9 GPa. The static permittivity along that normal is 7.7.", "In a film that its substrate holds in the plane, the transverse coefficient e₃₁,f, which is the charge on its faces for a stretch in the plane, is up to 0.06 C/m² in size, with the film's normal along (x, y, z) = (0.40, 0.40, 0.82). With that normal, e₃₁,f is +0.06 C/m² for a stretch along (x, y, z) = (0.71, −0.71, 0.00), against +0.02 for one across that. Of the +0.06, −0.08 comes from the electrons with the atoms held, and +0.14 from the atoms' shifts, to which the vibration at 122 cm⁻¹ (77% O and 13% Sr, by kinetic energy) gives +0.12. The harvesting figure e₃₁,f²/ε is under 0.1 GPa.", "The strain coefficients d are too unsure to count one by one, since together they would change by more than a quarter with C₁₁, C₂₂, … C₆₆ each 1 GPa stiffer and the vibrations stiffer by their likely error. Most of that change comes from the vibrations, the lowest of which is at 47 cm⁻¹. So stiffened, the largest longitudinal d would be 0.9 pC/N, a plate's largest voltage coefficient g would be 13.5 mV m/N and the largest shear coefficient would be 1.5 pC/N. The crystal isn't polar, so an equal pressure on all sides gives no polarisation.", "No total e here reaches 0.1 C/m², and two programs' values can differ by 0.02 C/m², so e and the figures that follow from it are rough.", "Those oversensitive figures came out as follows: the largest longitudinal d 1.5 pC/N, a plate's largest g 22.0 mV m/N and the largest shear coefficient 2.6 pC/N."]}, "run_times": {"this_property": ["r²SCAN DFPT Γ-point phonons, permittivity and Born charges with their ground state (32 atoms, 3×3×3 k-mesh, further k-points of its own for the field's response): 82 s on 16 vCPUs (AMD EPYC).", "r²SCAN single point with Berry-phase polarisation, 3 runs (32 atoms, 3×3×3 k-mesh): 22 to 37 s each on 4 vCPUs (AMD EPYC), summing to 88 s.", "Together these used 28 vCPU-minutes."]}}